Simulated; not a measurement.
{"formula": "Ca2ZrSi4O12", "space_group": "P2_1/m", "property": "surface energy and band edges", "of": {"face": "(0 1 0)", "termination": "half a plane of CaZr, with 2 O at 0.89 Å beneath it as cut"}, "method": {"name": "r²SCAN on a slab, with HSE06 for the band edges that are marked so", "program": "dft", "known_error": "In our tests on ten faces, ionisation energies were on average 0.4 eV off in HSE06 and 0.8 in r²SCAN, and up to 1.1 and 1.7 too low (MgO), and seven faces' affinities 0.3 and 0.4 eV off on average, and up to 0.9 and 1.2; the surface energy is untested."}, "notes": ["The band edges are the crystal's own, and leave out the face's states in the gap.", "The cut leaves half of one plane on each side, and a face that ends in a whole plane can have very different values.", "The cut breaks 10.7 Ca–O (2.32 to 2.67 Å) and 8.0 Zr–O (2.06 to 2.12 Å) bonds per nm², for the two new faces together.", "The slab is bare and stoichiometric. A learned potential (PET-OMat) chose its cut and starting positions, from which r²SCAN relaxed it, with its middle held. A reconstruction may have been missed.", "The remaining notes are on the crystal's structure and ground state.", "The gap in r²SCAN is typically 20 to 30% too narrow, by our tests."], "caution": "Some of these results are doubtful; see the notes after them.", "structure": {"cell": {"a": 5.329, "b": 13.697, "c": 7.416, "beta": 109.05}, "sites": [["Ca", "2a", 0, 0, 0], ["Ca", "2e", 0.1673, 0.25, 0.3132], ["Zr", "2c", 0, 0, 0.5], ["Si", "4f", 0.4315, 0.6401, 0.8846], ["Si", "4f", 0.4338, 0.6381, 0.3199], ["O", "2e", 0.6301, 0.25, 0.6309], ["O", "2e", 0.6943, 0.25, 0.1917], ["O", "4f", 0.209, 0.5667, 0.3437], ["O", "4f", 0.2147, 0.5636, 0.7586], ["O", "4f", 0.2655, 0.1193, 0.5448], ["O", "4f", 0.2744, 0.1327, 0.1201], ["O", "4f", 0.402, 0.6266, 0.0952]], "relaxed_in": "r²SCAN", "starting_structure": "a calculated one from the Materials Project", "slab": {"atoms": 152, "thickness_A": 27.4, "surface_cell": {"a": 7.42, "b": 10.66, "gamma": 70.9}}}, "values": {"surface_energy_J_per_m2": 1.58, "ionisation_energy_eV": 6.14, "electron_affinity_eV": 0.52, "ionisation_energy_hse06_eV": 6.9, "electron_affinity_hse06_eV": 0.16, "gap_at_face_eV": 3.68, "filled_surface_states_above_valence_top_eV": 0.46, "empty_surface_states_below_conduction_bottom_eV": 1.48, "tensile_surface_stress_averaged_over_directions_N_per_m": -0.6, "outer_atoms_move_out_from_slab_middle_A": {"Ca": -1.51, "Zr": -0.69}}, "ground_state": {"method": "r²SCAN", "program": "dft", "energy_above_hull_meV_per_atom": 12, "magnetic_order": "none"}, "notes_on_the_results": {"notes": ["Relaxing moves O atoms by up to 2.2 Å, so the values are of a face that has rearranged, and may no longer end as it was cut.", "Another cut of this face gives 1.63 J/m²."]}, "run_times": {"this_property": ["The learned potential PET-OMat, first guess at the structure, which DFT may not use (38 atoms): 12 s on 4 vCPUs (AMD EPYC).", "The learned potential PET-OMat, screening and relaxations of candidate slabs, 4 runs: from 6.3 min (at most 128 atoms, 1 face) to 20 min (at most 128 atoms, 12 faces) on 16 vCPUs, summing to 46 min.", "r²SCAN relaxation in a fixed cell, 8 runs (cell with vacuum): from 41 s (76 atoms, 6 k-points, 7 steps) to 2.8 min (114 atoms, 8 k-points, 10 steps) on 16 vCPUs, summing to 13 min.", "r²SCAN single point, 17 runs: from 12 s (38 atoms, 30 k-points) to 1.9 min (152 atoms, 8 k-points, cell with vacuum) on 16 vCPUs (AMD EPYC), summing to 11 min.", "r²SCAN single point with band energies, 4 runs (cell with vacuum): from 3.0 min (152 atoms, 6 k-points, bands at 17 k-points) to 5.4 min (152 atoms, 8 k-points, bands at 22 k-points) on 16 vCPUs (AMD EPYC), summing to 14 min.", "r²SCAN single point with band energies (38 atoms, 12 k-points, bands at 1 k-point): 21 s on 4 vCPUs (AMD EPYC).", "HSE06 single point with band energies (38 atoms, 12 k-points, bands at 2 k-points): 28 s on 16 vCPUs (AMD EPYC).", "HSE06 single point, 4 runs (cell with vacuum): from 77 s (76 atoms, 4 k-points) to 1.8 min (114 atoms, 2 k-points) on 16 vCPUs (AMD EPYC), summing to 6.0 min.", "Together these used 24 vCPU-hours.", "These runs were for 4 cuts of its faces together."]}}